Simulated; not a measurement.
{"formula": "Na3Sn2ClF6", "space_group": "R-3c", "property": "relaxed structure and ground state", "method": {"name": "PBE", "program": "VASP 6.6.1", "in_general": "The crystal is relaxed with density functional theory in VASP, a plane-wave PAW code, using PBE, a GGA functional, with spin. DFT starts from a learned potential's guess (PET-MAD or PET-OMat) where that lies near the starting structure, and from the starting structure too where the guess goes far. A few collinear magnetic orders are tried wherever a moment survives, and the relaxation keeps the starting symmetry unless such an order lowers it. All this is at 0 K, for perfectly ordered crystals, without zero-point energy, spin–orbit coupling, a Hubbard U or long-range dispersion forces. VASP gives the energies, forces and stresses, and our own optimiser moves the atoms and the cell, with the stress corrected for the finite cutoff."}, "structure": {"cell": {"a": 5.853, "c": 44.887}, "sites": [["Na", "6b", 0, 0, 0], ["Na", "12c", 0, 0, 0.1852], ["Sn", "12c", 0, 0, 0.1098], ["Cl", "6a", 0, 0, 0.25], ["F", "36f", 0.0427, 0.4147, 0.3072]], "relaxed_in": "PBE", "starting_structure": "a calculated one from the Materials Cloud three-dimensional crystals database, as copied in the data set Massive Atomic Diversity", "before_relaxation": {"space_group": "R-3c", "cell": {"a": 5.726, "c": 43.025}, "sites": [["Na", "6b", 0, 0, 0], ["Na", "12c", 0, 0, 0.1845], ["Sn", "12c", 0, 0, 0.1072], ["Cl", "6a", 0, 0, 0.25], ["F", "36f", 0.0418, 0.4178, 0.3062]]}}, "values": {"volume_Å3_per_atom": 18.5, "density_g_per_cm3": 3.41, "formation_energy_eV_per_atom": -2.378, "band_gap_eV": 3.4, "least_direct_gap_eV": 3.58, "magnetic_order": "none"}, "notes_on_the_results": {"notes": ["Relaxed Na₃Sn₂ClF₆: space group R-3c, 24 atoms in the primitive cell, 18.50 Å³ per atom, 3.41 g/cm³", "Neighbours: Na1 has 6 F at 2.32 Å [NaF₆ octahedron, angles 83 to 97°]. Na2 has 6 F (3 at 2.34 and 3 at 2.56 Å) and 1 Cl at 2.91 Å. Sn has 3 F at 2.11 Å [SnF₃ trigonal pyramid]. Cl has 2 Na at 2.91 Å (180° apart). F has 1 Sn at 2.11 Å and 3 Na (1 at 2.32, 1 at 2.34 and 1 at 2.56 Å). The shortest Na–Sn distance is 3.38 Å and Na–Na 3.48 Å.", "Formation energy: −2.378 eV per atom, from bcc Na (space group Im-3m), grey Sn (space group Fd-3m), Cl₂ molecules and F₂ molecules.", "Magnetism: no moments survive from a start with parallel spins.", "Band gap (PBE): 3.40 eV, indirect, from the zone-boundary point k = (0, 0.5, 1) to a point near k = (0.33, 0.33, 0). The least direct gap is 3.58 eV, at a point near k = (0.21, 0.39, 1). Here k is in the reciprocal axes of the conventional cell."]}, "run_times": {"this_calculation": ["The learned potential PET-MAD, first guess at the structure, which DFT may not use (24 atoms): 10 s on 4 vCPUs (Intel Xeon).", "VASP, PBE single point, 2 runs (24 atoms): 46 s (16 k-points, spin-polarised, light settings) and 60 s (50 k-points) on 32 vCPUs.", "The learned potential PET-OMat, finite-difference Hessian to precondition DFT's relaxation (24 atoms): 9 s on 4 vCPUs (Intel Xeon).", "VASP, PBE relaxation (24 atoms, 16 k-points, 6 steps): 2.4 min on 32 vCPUs (Intel Xeon).", "VASP, PBE single point with band energies (24 atoms, 25 k-points, bands at 136 k-points): 7.1 min on 32 vCPUs (Intel Xeon).", "Together these used 6.0 vCPU-hours."]}}